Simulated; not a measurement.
{"material": "amorphous Sb₃₆Ge₃₁Se₃₃", "family": "infrared chalcogenide glasses", "design": {"base": "Ge", "second": "Se", "second_percent": 33, "third": "Sb", "third_percent": 36, "fourth": null, "fourth_percent": 0}, "nominal_atomic_percent": {"Ge": 31.0, "Sb": 36.0, "Se": 33.0}, "method": "One cell of this glass, which learned potentials quenched from the melt and DFT then relaxed. One cell's values scatter about the glass's. The melts were cooled under a load, which was chosen to bring six trial glasses near their measured densities. So fast a quench leaves more disorder than a real glass has, and the composition may really crystallise or unmix. VASP then calculated the cells in r²SCAN+rVV10 at one k-point, without spin. A cell counts as relaxed if no force is over 0.15 eV/Å. A learned potential proposes how the ions follow a strain or a field, and directions in which it slides are pinned. That can leave one cell's modulus a fifth too high. The moduli are Voigt's averages, an upper bound. Neighbours are counted within 0.4 Å of the sum of their covalent radii but not across four-membered rings, and their means are over the atoms. The mean bond length averages each kind of bond's median. The formation energy is from the elements' crystals and molecules, whose runs had their own cutoff and k-meshes, with no correction. The electrons' responses are plain r²SCAN's. The spectrum is of independent electrons on a finer mesh, with the empty bands raised by HSE06's shift. Tauc's line is fitted where α is 100,000 to 400,000 per cm. The index is at 1550 nm, from that spectrum alone. The index leaves out the defects' absorption, below the Tauc gap or under 0.25 eV in r²SCAN. A nearly gapless cell's index can be a fifth from the others'.", "check_against_measurements": {"summary": "Against measurements on chalcogenide films and glasses, this method's mean error, and its root-mean-square error in a change, were: density 3% low and 4% (32 cases, and 1 with no value); Young's modulus 14% low and 20% (32 cases); index 7% high and 11% (18 cases); dielectric constant κ 4% high and 24% (8 cases, and 2 with no value); Tauc gap 22% low and 29% (27 cases). Over amorphous materials of all sorts, they were 1% high and 2% for 50 bond lengths, and 1% high and 13% for 53 coordination numbers. Between like materials the Tauc gap did no better than predicting no change. There were too few cases to judge dielectric constant κ. No formation energy or thermal conductivity was compared.", "properties": {"density": {"bar": "met", "least_change_taken_as_resolved": "10%"}, "Young's modulus": {"bar": "missed, with an error in a change of 20%, against a bar of 13% and 44% for predicting no change", "least_change_taken_as_resolved": "22%"}, "refractive index": {"bar": "missed, with an error in a change of 11%, against a bar of 3.5% and 22% for predicting no change", "least_change_taken_as_resolved": "13%"}, "mean bond length": {"bar": "missed, with an error in a change of 2.7% among films, against a bar of 2% and 22% for predicting no change", "least_change_taken_as_resolved": "4%"}, "mean coordination number": {"bar": "missed, with an error in a change of 13% (15% among films), against a bar of 10% and 69% for predicting no change", "least_change_taken_as_resolved": "17%"}}, "failed": {"Tauc gap, between like materials": "an error in a change of 29%, against a bar of 9% and 24% for predicting no change"}}, "atoms_in_the_cell": {"Ge": 31, "Sb": 36, "Se": 33}, "density_g_per_cm3": 5.266, "youngs_modulus_gpa": 31.554, "mean_coordination": 3.02, "mean_bond_length_angstrom": 2.611, "formation_energy_ev_per_atom": -0.029, "refractive_index": 4.332, "tauc_gap_ev": 0.385, "bulk_modulus_gpa": 21.374, "shear_modulus_gpa": 12.582, "hse06_gap_between_levels_at_gamma_ev": 0.318, "failures": ["It gave no response to a field. Its gap in r²SCAN is under 0.25 eV, which is too narrow for a finite field."], "structure_from_the_learned_potential": {"cubic_cell_side_angstrom": 14.238, "positions_angstrom": {"Ge": [[7.242, 4.975, 7.476], [11.001, 4.843, 12.683], [9.652, 14.129, 4.842], [6.603, 8.165, 7.748], [6.023, 6.418, 10.827], [12.843, 1.142, 5.07], [8.163, 11.275, 14.053], [6.596, 12.805, 2.717], [11.912, 11.341, 5.674], [0.79, 10.209, 0.167], [5.268, 4.407, 11.971], [9.211, 8.528, 10.517], [8.444, 6.155, 10.613], [2.657, 7.958, 2.316], [9.711, 13.223, 0.73], [8.739, 13.479, 11.427], [0.503, 6.524, 8.451], [0.193, 3.929, 11.282], [9.533, 3.233, 3.447], [2.772, 13.187, 13.218], [0.515, 8.842, 5.614], [8.548, 5.336, 12.926], [10.633, 12.026, 10.629], [8.972, 9.147, 12.976], [1.97, 5.396, 4.87], [4.69, 10.972, 6.503], [11.018, 6.081, 1.663], [4.032, 4.056, 4.732], [11.869, 0.959, 12.059], [12.019, 3.235, 11.103], [1.532, 9.744, 3.607]], "Sb": [[11.761, 11.3, 13.109], [11.873, 11.621, 2.926], [8.558, 3.69, 9.498], [14.107, 10.925, 7.136], [6.417, 13.044, 6.656], [12.412, 5.42, 3.892], [11.52, 9.176, 9.188], [7.06, 9.956, 9.719], [0.545, 2.418, 0.869], [4.553, 0.675, 14.1], [13.542, 9.39, 2.198], [2.161, 2.581, 12.733], [7.249, 7.455, 14.097], [6.841, 8.583, 2.581], [8.846, 11.91, 8.403], [7.152, 2.268, 4.25], [2.351, 7.327, 6.705], [3.274, 11.694, 4.36], [12.294, 7.882, 5.337], [0.213, 6.417, 12.384], [5.807, 10.828, 1.075], [6.526, 4.963, 4.908], [5.254, 0.605, 10.79], [1.374, 2.259, 7.27], [11.087, 1.131, 2.896], [2.87, 1.102, 2.147], [1.354, 13.117, 5.881], [8.193, 11.861, 4.655], [13.511, 14.212, 13.979], [5.017, 6.135, 8.432], [2.317, 12.099, 9.667], [11.121, 8.587, 0.226], [12.086, 6.589, 7.914], [5.409, 8.548, 12.192], [9.977, 9.857, 6.806], [4.94, 14.19, 4.267]], "Se": [[3.581, 11.432, 11.82], [8.572, 6.966, 7.092], [11.984, 13.922, 10.039], [11.417, 13.606, 6.451], [14.148, 13.677, 3.814], [6.878, 12.357, 12.286], [10.465, 4.445, 5.299], [3.791, 14.04, 8.722], [14.023, 10.373, 12.252], [1.24, 7.718, 10.373], [1.836, 12.236, 0.945], [1.356, 4.324, 9.153], [0.322, 3.679, 5.393], [2.534, 8.56, 14.228], [4.718, 3.035, 10.067], [0.885, 14.019, 11.935], [11.902, 6.925, 11.844], [3.828, 2.391, 6.47], [3.494, 10.103, 8.423], [5.762, 9.017, 5.658], [8.936, 4.87, 1.806], [7.662, 0.539, 9.728], [3.353, 4.853, 13.315], [12.325, 4.458, 0.372], [9.957, 9.803, 2.311], [9.64, 0.824, 13.077], [7.106, 3.421, 13.157], [11.096, 3.35, 8.909], [8.546, 1.469, 6.291], [1.29, 5.976, 2.634], [7.707, 0.237, 1.444], [4.261, 3.282, 2.465], [4.775, 6.939, 2.589]]}}, "structure_relaxed_by_dft": {"cubic_cell_side_angstrom": 14.283, "positions_angstrom": {"Ge": [[7.244, 4.867, 7.547], [10.973, 4.907, 12.749], [9.758, 14.148, 4.809], [6.446, 8.111, 7.865], [5.99, 6.331, 10.746], [12.973, 1.082, 5.066], [8.247, 11.373, 14.176], [6.655, 12.879, 2.794], [12.021, 11.355, 5.641], [0.774, 10.217, 0.147], [5.279, 4.367, 12.013], [9.158, 8.641, 10.529], [8.433, 6.217, 10.543], [2.694, 8.0, 2.301], [9.821, 13.327, 0.758], [8.787, 13.506, 11.43], [0.485, 6.478, 8.538], [0.153, 3.84, 11.407], [9.62, 3.287, 3.429], [2.755, 13.227, 13.319], [0.522, 8.818, 5.638], [8.512, 5.368, 12.881], [10.721, 12.091, 10.644], [9.076, 9.286, 12.99], [2.03, 5.441, 4.916], [4.679, 11.014, 6.457], [10.96, 6.244, 1.651], [4.056, 4.051, 4.793], [11.908, 1.014, 12.174], [11.994, 3.28, 11.185], [1.596, 9.751, 3.651]], "Sb": [[11.864, 11.451, 13.145], [11.982, 11.67, 2.909], [8.541, 3.639, 9.67], [14.228, 10.965, 7.097], [6.542, 13.02, 6.689], [12.431, 5.506, 3.859], [11.483, 9.204, 9.145], [6.917, 9.988, 9.838], [0.615, 2.532, 0.848], [4.528, 0.665, 14.245], [13.636, 9.422, 2.246], [2.292, 2.499, 12.781], [7.297, 7.589, 13.969], [6.87, 8.581, 2.412], [9.047, 12.046, 8.397], [7.22, 2.252, 4.143], [2.338, 7.336, 6.792], [3.315, 11.743, 4.229], [12.316, 7.877, 5.413], [0.145, 6.369, 12.459], [5.828, 10.957, 1.078], [6.575, 4.919, 4.96], [5.196, 0.461, 10.85], [1.251, 2.243, 7.203], [11.223, 1.206, 2.909], [2.811, 1.148, 2.23], [1.413, 13.118, 5.813], [8.295, 11.85, 4.629], [13.561, 0.089, 14.124], [4.913, 5.909, 8.405], [2.307, 12.152, 9.677], [11.223, 8.746, 0.159], [12.105, 6.588, 7.975], [5.321, 8.518, 12.038], [10.002, 9.94, 6.745], [5.06, 14.277, 4.451]], "Se": [[3.661, 11.595, 11.818], [8.481, 6.959, 7.279], [12.115, 13.995, 10.168], [11.528, 13.658, 6.437], [14.203, 13.651, 3.746], [6.953, 12.384, 12.363], [10.527, 4.494, 5.295], [3.799, 14.074, 8.688], [14.077, 10.415, 12.259], [1.262, 7.642, 10.474], [1.833, 12.218, 0.984], [1.242, 4.237, 9.218], [0.331, 3.771, 5.339], [2.523, 8.571, 14.252], [4.67, 2.935, 10.172], [0.851, 14.076, 12.049], [11.9, 6.978, 11.823], [3.769, 2.411, 6.524], [3.42, 10.146, 8.381], [5.785, 9.023, 5.716], [8.924, 4.95, 1.851], [7.581, 0.457, 9.744], [3.399, 4.818, 13.407], [12.295, 4.557, 0.392], [10.017, 9.866, 2.273], [9.658, 0.814, 13.106], [7.11, 3.435, 13.251], [11.042, 3.291, 8.992], [8.602, 1.465, 6.226], [1.295, 6.047, 2.703], [7.808, 0.252, 1.51], [4.292, 3.289, 2.517], [4.797, 6.955, 2.547]]}}, "run_times": ["melt and quench on a learned NEP in LAMMPS, and an anneal on PET-MAD-S 1.6, 6 runs (100 atoms): 1,100 to 1,967 s each on 4 vCPUs (AMD EPYC).", "r²SCAN+rVV10 relaxation in VASP, 6 runs (100 atoms): 570 to 1,295 s each on 16 vCPUs (AMD EPYC, Intel Xeon).", "r²SCAN response to a field in VASP, 2 runs (100 atoms): 2,264 to 4,000 s each on 16 vCPUs (AMD EPYC, Intel Xeon).", "r²SCAN+rVV10 elastic constants in VASP, 6 runs (100 atoms): 574 to 1,342 s each on 16 vCPUs (AMD EPYC, Intel Xeon).", "HSE06 levels in VASP, 4 runs (100 atoms): 155 to 228 s each on 16 vCPUs (AMD EPYC).", "r²SCAN optical spectrum in VASP, 4 runs (100 atoms): 380 to 701 s each on 16 vCPUs (AMD EPYC, Intel Xeon).", "r²SCAN+rVV10 force constants in VASP (100 atoms): 498 s on 16 vCPUs (AMD EPYC).", "r²SCAN response to a field in VASP, with no result, 2 runs: 80 to 81 s each on 16 vCPUs (AMD EPYC, Intel Xeon)."]}